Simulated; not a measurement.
{"formula": "CaCo2B2", "space_group": "Fddd", "property": "plasma frequency and Fermi velocity", "method": {"name": "r²SCAN", "program": "The DFT code and BoltzTraP2 26.3.1", "known_error": "In our tests on 28 metals, its plasma frequencies missed the measured ones by 13% in the median and were mostly too high, most of all in the magnets Fe and FeSn, at 1.7 and 2.6 times the measured."}, "notes": ["BoltzTraP2 interpolated the bands from 1984 irreducible k-points. The sums over the Fermi surface are at 300 K, without spin–orbit coupling. The plasma frequency is Drude's, unscreened. All electrons are taken to have one mean free path λ, which isn't calculated. Correlations that make electrons heavier are left out.", "The remaining notes are on the crystal's structure and ground state.", "r²SCAN puts the magnetic metals Cr, Fe and Co too low in energy beside many of their compounds, so one that has been made can seem unstable, most of all where that element is among its competing phases."], "caution": "The crystal's structure or ground state is in some doubt; see the notes after the results.", "values": {"plasma_frequency_eV": 2.04, "rms_fermi_velocity_1e5_m_per_s": 3.05, "resistivity_times_mean_free_path_1e-16_ohm_m2": 38.6, "lowest_plasma_frequency_eV": 1.57, "highest_plasma_frequency_eV": 2.35, "resistivity_times_mean_free_path_along_best_axis_1e-16_ohm_m2": 29.0, "resistivity_times_mean_free_path_along_worst_axis_1e-16_ohm_m2": 65.3}, "structure": {"origin_choice": 2, "cell": {"a": 5.57, "b": 8.647, "c": 9.905}, "sites": [["Ca", "8a", 0.125, 0.125, 0.125], ["Co", "16g", 0.125, 0.125, 0.4978], ["B", "16f", 0.125, 0.4495, 0.125]], "relaxed_in": "r²SCAN", "starting_structure": "a calculated one from the Alexandria database"}, "ground_state": {"method": "r²SCAN", "program": "dft", "energy_above_hull_meV_per_atom": 33, "magnetic_order": "none"}, "notes_on_the_results": {"notes": ["The plasma frequency is 2.35 eV along b, 2.12 along a and 1.57 along c, with a root mean square of 2.04. On their own k-mesh, these sums have 0.20 states per eV and atom at the Fermi level.", "The resistivity times λ is 29.0 × 10⁻¹⁶ Ω m² along b, 35.8 along a and 65.3 along c, with a harmonic mean of 38.6.", "The remaining notes are on the crystal's structure and ground state.", "The crystal lies 33 meV per atom above another structure of this formula, one from OQMD in space group I4/mmm."]}, "run_times": {"this_property": ["r²SCAN single point with band energies (10 atoms, 360 k-points, bands at 125 k-points): 29 s on 4 vCPUs (Intel Xeon).", "r²SCAN single point with band energies, 7 runs (10 atoms, 360 k-points): from 12 s (bands at 320 k-points) to 33 s (bands at 828 k-points) on 16 vCPUs (Intel Xeon), summing to 2.3 min.", "BoltzTraP2, band interpolation and Boltzmann transport, 4 runs (10 atoms, 4 bands): from 2 s (313 irreducible k-points) to 24 s (1,984 irreducible k-points) on 4 vCPUs (AMD EPYC), summing to 34 s.", "Together these used 41 vCPU-minutes."]}}